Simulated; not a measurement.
{"formula": "CaY3Ni14", "space_group": "R3m", "property": "relaxed structure and formation energy", "method": {"name": "r²SCAN", "program": "dft", "known_error": "On magnetic metals in our tests, it missed measured formation enthalpies by 0.08 eV per atom and volumes by 2% on average. Its competing phases and elements may have used any of our builds. Put on one zero, their energies agreed within 0.13 meV per atom in nine of ten, but about one magnetic run in fifty ended in another state."}, "notes": ["A learned potential took the relaxation's first steps, and DFT finished it. No distortion of lower symmetry was looked for, except any that an order of spins or orbitals brings, so the crystal may be unstable against one.", "The hull is built from a list of measured and predicted phases of these elements, in the same method. Most of those were relaxed by a learned potential and then loosely by DFT, which in a few left the potential's cell as it was.", "In our tests the cohesive energies of 22 transition metals missed by 0.4 eV per atom on average, and a compound carries its elements' errors in proportion.", "The states at the Fermi level are averaged over about 0.1 eV.", "A label such as Y1 counts that element's sites, in the structure's order.", "The formation energy is relative to fcc Ca, hcp Y (ferromagnetic in r²SCAN, unlike the real metal; the moments lower that metal by about 40 meV per Y atom) and ferromagnetic fcc Ni.", "Our list of phases has no other structure of this formula, so none was compared."], "caution": "Some of these results are doubtful; see the notes after them.", "structure": {"cell": {"a": 4.894, "c": 35.923}, "sites": [["Ca", "3a", 0, 0, -0.0001], ["Y", "3a", 0, 0, 0.0957], ["Y", "3a", 0, 0, 0.198], ["Y", "3a", 0, 0, 0.2955], ["Ni", "3a", 0, 0, 0.4257], ["Ni", "3a", 0, 0, 0.5352], ["Ni", "3a", 0, 0, 0.6474], ["Ni", "3a", 0, 0, 0.7594], ["Ni", "3a", 0, 0, 0.8689], ["Ni", "9b", 0.1667, 0.8333, 0.3719], ["Ni", "9b", 0.1667, 0.8333, 0.4806], ["Ni", "9b", 0.1665, 0.8335, 0.5895]], "relaxed_in": "r²SCAN", "before_relaxation": {"source": "a guess, made by putting other elements into another crystal's structure, and relaxing or resizing it with learned potentials", "space_group": "R3m", "cell": {"a": 4.902, "c": 35.823}, "sites": [["Ca", "3a", 0, 0, 0], ["Y", "3a", 0, 0, 0.0959], ["Y", "3a", 0, 0, 0.1979], ["Y", "3a", 0, 0, 0.2953], ["Ni", "3a", 0, 0, 0.4257], ["Ni", "3a", 0, 0, 0.535], ["Ni", "3a", 0, 0, 0.6474], ["Ni", "3a", 0, 0, 0.7595], ["Ni", "3a", 0, 0, 0.8688], ["Ni", "9b", 0.167, 0.833, 0.372], ["Ni", "9b", 0.1667, 0.8333, 0.4806], ["Ni", "9b", 0.1665, 0.8335, 0.5893]]}}, "values": {"formation_energy_eV_per_atom": -0.285, "energy_above_hull_meV_per_atom": 2, "cohesive_energy_eV_per_atom": 4.71, "band_gap_eV": 0.0, "states_at_fermi_level_per_eV_per_atom": 0.76, "unenhanced_sommerfeld_coefficient_mJ_per_K2_per_mol_of_atoms": 1.79, "density_g_per_cm3": 7.54, "volume_Å3_per_atom": 13.8, "magnetic_order": "ferromagnetic", "kind_of_order_is_decided_in_this_method": false, "net_moment_μB_per_formula_unit": 3.91, "dimensions_of_bonding": 3, "is_polar": true, "nearest_neighbours_Å": {"Ni–Ni": 2.4, "Ca–Ni": 2.81, "Y–Ni": 2.83}, "neighbours": {"Ca": "12 Ni (6 at 2.81, 3 at 2.91 and 3 at 3.11 Å) and 4 Y (3 at 3.13 and 1 at 3.44 Å)", "Y1": "18 Ni (6 at 2.83, 6 at 3.07 and 6 at 3.19 Å), 1 Ca at 3.44 Å and 1 Y at 3.67 Å", "Y2": "18 Ni (6 at 2.83, 6 at 3.05 and 6 at 3.22 Å) and 2 Y at 3.51 and 3.67 Å", "Y3": "12 Ni (6 at 2.83, 3 at 2.90 and 3 at 3.08 Å), 3 Ca at 3.13 Å and 1 Y at 3.51 Å", "Ni1, Ni2, Ni4 and Ni5": "9 Ni (6 at 2.40 to 2.43 and 3 at 2.83 Å) and 3 Y at 2.83 Å", "Ni3": "6 Ni at 2.51 Å, 3 Y at 2.90 Å and 3 Ca at 2.91 Å [icosahedron]", "Ni6": "7 Ni at 2.40 to 2.51 Å, 2 Ca at 2.81 Å and 3 Y (1 at 3.08 and 2 at 3.19 Å) [icosahedron]", "Ni7": "8 Ni (2 at 2.42, 2 at 2.43 and 4 at 2.45 Å) and 4 Y (2 at 3.05 and 2 at 3.07 Å) [icosahedron]", "Ni8": "7 Ni at 2.40 to 2.51 Å, 4 Y (2 at 2.83 and 2 at 3.22 Å) and 1 Ca at 3.11 Å [icosahedron]"}, "lowest_mixture_of_other_formulas": [{"formula": "Y5Ni19", "space_group": "R-3m", "share_of_atoms": 0.444, "formation_energy_eV_per_atom": -0.325, "structure_is_by_analogy": true}, {"formula": "YNi5", "space_group": "P6/mmm", "share_of_atoms": 0.444, "formation_energy_eV_per_atom": -0.292, "structure_is_from": "the Materials Project"}, {"formula": "CaNi", "space_group": "R-3m", "share_of_atoms": 0.111, "formation_energy_eV_per_atom": -0.114, "structure_is_from": "Alexandria"}], "energy_above_that_mixture_meV_per_atom": 2}, "notes_on_the_results": {"notes": ["The relaxed crystal is itself among the listed phases, one built by analogy with a form of Pr₃MgNi₁₄.", "The magnetic order is undecided, since the lowest states are too close to rank with confidence. DFT often gives a metal weak moments that the real one lacks, so this one's may not be real."]}, "run_times": {"relaxation_and_ground_state": ["The learned potential PET-OMat, first guess at the structure, which DFT may not use (18 atoms): 12 s on 4 vCPUs (AMD EPYC).", "r²SCAN single point, 2 runs (18 atoms): 31 s (49 k-points, spin-polarised) and 33 s (242 k-points, light settings) on 4 vCPUs (AMD EPYC).", "r²SCAN single point, 16 runs: from 14 s (18 atoms, 242 k-points, spin-polarised, light settings) to 61 s (36 atoms, 200 k-points, spin-polarised) on 16 vCPUs (AMD EPYC), summing to 7.4 min.", "r²SCAN relaxation, 2 runs (18 atoms): 26 s (400 k-points, 5 steps) and 45 s (200 k-points, spin-polarised, 4 steps) on 16 vCPUs (AMD EPYC).", "r²SCAN single point (18 atoms, 242 k-points, spin-polarised, light settings): 4.7 min on 16 vCPUs (AMD EPYC).", "r²SCAN single point with band energies (18 atoms, 400 k-points, bands at 104 k-points, spin-polarised): 69 s on 16 vCPUs (AMD EPYC).", "Together these used 3.9 vCPU-hours."]}}